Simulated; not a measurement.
{"formula": "K3NaSn3Se8", "space_group": "P4/nbm", "property": "relaxed structure and ground state", "method": {"name": "BEEF-vdW", "program": "VASP 6.6.1", "in_general": "The crystal is relaxed with density functional theory in VASP, a plane-wave PAW code, using BEEF-vdW, a nonlocal van der Waals functional that was trained on molecules, solids and surfaces, with spin. DFT starts from a learned potential's guess (PET-MAD or PET-OMat) where that lies near the starting structure, and from the starting structure too where the guess goes far. A few collinear magnetic orders are tried wherever a moment survives, and the relaxation keeps the starting symmetry unless such an order lowers it. All this is at 0 K, for perfectly ordered crystals, without zero-point energy, spin–orbit coupling or a Hubbard U. VASP gives the energies, forces and stresses, and our own optimiser moves the atoms and the cell, with the stress corrected for the finite cutoff."}, "values": {"volume_Å3_per_atom": 33.07, "density_g_per_cm3": 3.78, "formation_energy_eV_per_atom": -0.808, "band_gap_eV": 1.42, "least_direct_gap_eV": 1.42, "magnetic_order": "none"}, "structure": {"origin_choice": 2, "cell": {"a": 8.421, "c": 13.991}, "sites": [["K", "2a", 0.25, 0.25, 0], ["K", "4g", 0.25, 0.25, 0.2781], ["Na", "2c", 0.75, 0.25, 0], ["Sn", "2d", 0.75, 0.25, 0.5], ["Sn", "4h", 0.75, 0.25, 0.2449], ["Se", "8m", 0.0714, 0.9286, 0.146], ["Se", "8m", 0.0875, 0.9125, 0.6233]], "relaxed_in": "BEEF-vdW", "starting_structure": "a measured one from the Crystallography Open Database", "before_relaxation": {"space_group": "P4/nbm", "origin_choice": 2, "cell": {"a": 8.121, "c": 13.672}, "sites": [["K", "2a", 0.25, 0.25, 0], ["K", "4g", 0.25, 0.25, 0.2773], ["Na", "2c", 0.75, 0.25, 0], ["Sn", "2d", 0.75, 0.25, 0.5], ["Sn", "4h", 0.75, 0.25, 0.2458], ["Se", "8m", 0.0689, 0.9311, 0.1473], ["Se", "8m", 0.0858, 0.9142, 0.622]]}}, "measured": ["Measured at an unlisted temperature: a = 8.121 Å and c = 13.672 Å (Chen et al., Acta Crystallographica C, 2000; COD 2011406). The relaxed volume is 10.0% larger. In the measured cell, the relaxed fractional coordinates put every atom within 0.04 Å of its measured place."], "notes_on_the_results": {"notes": ["Relaxed K₃NaSn₃Se₈: space group P4/nbm, 30 atoms in the primitive cell, 33.07 Å³ per atom, 3.78 g/cm³", "Neighbours: K1 has 8 Se at 3.71 Å. K2 has 8 Se (4 at 3.44 and 4 at 3.61 Å). Na has 4 Se at 2.95 Å [NaSe₄ tetrahedron, angles 92 to 119°]. Sn1 and Sn2 have 4 Se at 2.54 to 2.67 Å [SnSe₄ tetrahedron, angles 93 to 116°]. Se1 has 1 Sn at 2.54 Å, 1 Na at 2.95 Å and 4 K (2 at 3.61 and 2 at 3.71 Å). Se2 has 2 Sn at 2.59 and 2.67 Å (85° apart) and 2 K at 3.44 Å. The shortest Na–Sn distance is 3.43 Å, Sn–Sn 3.57 Å and K–K 3.89 Å.", "Formation energy: −0.808 eV per atom, from bcc K (space group Im-3m), bcc Na (space group Im-3m), grey Sn (space group Fd-3m) and trigonal Se (space group P3_121).", "Magnetism: no moments survive from a start with parallel spins.", "Band gap (BEEF-vdW): 1.42 eV, direct, at Γ."]}, "run_times": {"this_calculation": ["The learned potential PET-MAD, first guess at the structure, which DFT may not use (30 atoms): 18 s on 4 vCPUs (AMD EPYC).", "VASP, BEEF-vdW single point, 2 runs (30 atoms): 3.8 min (8 k-points, spin-polarised, light settings) and 6.5 min (36 k-points) on 32 vCPUs (AMD EPYC).", "The learned potential PET-OMat, finite-difference Hessian to precondition DFT's relaxation (30 atoms): 17 s on 4 vCPUs (AMD EPYC).", "VASP, BEEF-vdW relaxation (30 atoms, 8 k-points, 3 steps): 6.8 min on 32 vCPUs (AMD EPYC).", "VASP, BEEF-vdW single point with band energies (30 atoms, 18 k-points, bands at 69 k-points): 28 min on 32 vCPUs (AMD EPYC).", "Together these used 24 vCPU-hours."]}}